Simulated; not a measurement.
{"material": "amorphous SiO₂/largely crystalline HfO₂ with an oxide layer of 50% Cs and 50% Sc", "family": "dipole layers between amorphous silica and largely crystalline hafnia", "design": {"dopant": "Cs", "codopant": "Sc", "share": 50}, "added_cations_1e14_per_cm2": {"Cs": 3.63, "Sc": 3.63}, "method": "Learned potentials made this structure. NEP89 quenched the two films, and PET-MAD relaxed them, and then, with every mass set to 25 u, melted the middle of the stack at 5000 K, held it at 3200 K for 4.5 ps, cooled it to 1400 K in 9 ps and then to 100 K, and relaxed it. r²SCAN at 500 eV (PAW, Γ point, dipole correction) then relaxed it for up to 12 steps, towards 0.12 eV/Å. Atoms tagged 0 stayed where the potentials put them, and those tagged 2 moved as one body. The undoped stacks' and crystalline oxides' values were calculated beforehand in the DFT code, with the same PAW files. A threshold shift is the vacuum step of a blank, which is the same stack with a layer of HfO₂, less this stack's.", "check_against_measurements": "This method missed its check: for six elements, differences between mean shifts were 0.32 V off, where 0.25 was allowed and predicting no change gives 0.44. That supports a large change's direction, and not its size. The other quantities are unchecked. No measured shift was compared for Cs. Measured with Sc alone, in other stacks: −0.05 V for a whole film of its oxide, with fixed charge taken out (Adachi et al., ECS Transactions 11(4), 157, 2007).", "limits": "There is no silicon channel, gate metal or fixed charge, and the layer was put at the interface by hand. The potentials have no explicit long-range electrostatics. PET-MAD's energies favour large dipoles more than r²SCAN's do, so it probably exaggerates differences between layers. The slab's free faces can set its gap. The melt's height is fixed by an assumed volume for each oxide, which the added thickness mostly repeats.", "note": "This is one small glass. Its step scatters from glass to glass by 0.6 to 1.2 V, depending on the layer, so only the mean of many is a prediction. A state's shares are as the DFT code divides it among the atoms, and another division would give other shares.", "zero_of_the_shifts": "The blank only adds HfO₂ to HfO₂, which should shift nothing, yet its vacuum step lies 0.26 ± 0.05 V from that of the stack with no layer, for an unknown cause. So the zero of these shifts is unsure by about that much, and those from the blank were mostly more negative than the measured ones.", "threshold_shift_of_all_cells_V": {"mean": -1.004, "standard_error": 0.094, "cells": 127, "mean_from_the_stack_with_no_layer": -0.738}, "r2SCAN": {"vacuum_step_hafnia_less_silica_eV": -0.949, "slab_gap_eV": 4.429, "highest_filled_state_shares": {"O": 0.94, "Si": 0.04, "Hf": 0.0, "Sc": 0.01, "Cs": 0.01}, "lowest_empty_state_shares": {"O": 0.39, "Si": 0.0, "Hf": 0.6, "Sc": 0.0, "Cs": 0.0}, "threshold_shift_V": -0.317, "largest_force_left_eV_per_angstrom": 0.089, "dopants": {"Cs": {"effective_coordination_number": 6.66, "oxygen_bond_angstrom": 3.107, "share_of_its_oxygens_on_Si": 0.74, "share_of_its_oxygens_on_Hf": 0.35}, "Sc": {"effective_coordination_number": 4.17, "oxygen_bond_angstrom": 2.039, "share_of_its_oxygens_on_Si": 0.62, "share_of_its_oxygens_on_Hf": 0.38}}, "Si_O_Si_bridges": 41, "oxygens_on_one_Si": 14, "O_O_bonds": 0}, "structure_from_the_learned_potentials": {"cell_angstrom": [10.5, 10.5, 30.0], "elements": "O O Si O O O O O O Si Si O Si Si Si O O O Si O O O Si O O O Si Si O O Si O O O Si O Si O O Si O O O O O Si O Si O Si Si O O Si Si Si O O O O O Si O O O O Si Si O O O O Hf O O Hf Hf O O Hf O O O Hf O O O O O O O O O Hf O O O Hf Hf O O Hf O Hf O O Hf O Hf O Hf O O O Hf O Hf Hf O O O O O Hf Hf O Hf Hf Hf Hf O O O O O O Hf O O O O Hf O O O Sc Cs Cs O Sc Sc Sc O O O Cs O O Cs O", "tags": "0111101110000010111110111110000101101110001000100110001101101110110101012112212111112221121122221122211112222121211112222211211211111122112222221111111111111111", "positions_angstrom": [[4.499, 5.243, 8.302], [3.134, 6.102, 13.249], [6.733, 5.733, 12.092], [4.385, 8.142, 14.787], [1.783, 9.002, 12.101], [5.368, 9.921, 8.132], [5.645, 6.597, 12.973], [9.692, 0.267, 10.13], [1.189, 6.377, 11.621], [0.792, 3.009, 8.952], [7.914, 2.068, 6.678], [8.447, 5.785, 8.811], [2.76, 0.124, 5.938], [0.438, 2.083, 6.168], [7.621, 6.974, 9.632], [2.792, 8.955, 5.524], [10.357, 7.565, 13.588], [8.244, 8.447, 9.304], [7.873, 5.29, 17.188], [5.953, 8.671, 17.126], [9.997, 8.37, 11.135], [0.823, 3.657, 5.783], [3.076, 9.908, 11.529], [6.106, 1.028, 10.156], [7.702, 9.822, 11.465], [8.188, 1.897, 11.541], [1.889, 2.378, 11.502], [3.788, 9.513, 8.325], [1.086, 4.467, 8.234], [6.609, 2.054, 5.673], [2.963, 7.455, 6.355], [5.99, 6.948, 9.401], [4.731, 3.863, 6.048], [7.71, 5.159, 13.22], [4.958, 5.72, 9.796], [4.02, 1.155, 5.519], [2.552, 5.531, 11.847], [8.393, 6.13, 15.912], [4.324, 9.54, 12.418], [8.201, 5.135, 7.354], [9.337, 1.757, 5.925], [6.716, 5.608, 6.785], [2.32, 3.876, 12.096], [8.079, 3.522, 7.382], [2.84, 0.066, 7.557], [6.01, 0.874, 8.548], [7.738, 6.722, 11.242], [5.057, 2.26, 6.206], [9.622, 5.495, 6.584], [9.623, 1.747, 10.834], [6.947, 0.784, 11.55], [3.342, 8.028, 7.832], [1.396, 0.926, 5.478], [5.08, 5.308, 6.773], [0.614, 7.831, 12.168], [4.433, 6.69, 14.079], [7.493, 1.018, 7.869], [2.009, 2.61, 9.909], [3.553, 5.86, 10.606], [1.676, 6.366, 6.372], [5.887, 4.893, 10.932], [7.297, 9.22, 16.26], [9.886, 2.93, 9.755], [4.261, 6.503, 5.974], [3.345, 9.666, 9.923], [4.478, 5.769, 15.411], [0.707, 5.04, 6.721], [8.922, 9.359, 10.49], [0.707, 1.94, 7.75], [0.337, 2.006, 11.927], [5.08, 1.998, 7.818], [6.2, 0.948, 12.93], [9.153, 4.683, 22.984], [5.56, 10.233, 20.914], [7.399, 8.478, 14.806], [3.902, 2.096, 24.089], [7.402, 2.097, 24.091], [8.66, 3.846, 17.118], [5.65, 6.045, 24.464], [2.187, 8.794, 18.988], [0.527, 10.084, 18.797], [4.488, 7.595, 19.196], [3.695, 4.914, 18.754], [9.315, 8.804, 19.142], [0.398, 8.819, 22.708], [9.154, 3.241, 24.513], [3.901, 8.818, 22.704], [3.628, 2.326, 18.636], [9.191, 10.121, 20.719], [3.905, 6.097, 22.505], [7.301, 3.297, 19.335], [9.327, 7.408, 20.728], [7.396, 8.817, 22.706], [9.146, 9.931, 22.991], [7.399, 6.099, 22.505], [9.147, 0.797, 24.463], [2.176, 4.874, 20.877], [0.458, 6.281, 20.339], [5.649, 9.935, 22.994], [7.406, 3.568, 22.697], [2.15, 3.238, 24.507], [0.368, 0.952, 20.317], [6.724, 0.455, 18.721], [5.417, 3.651, 18.586], [6.275, 5.338, 17.563], [0.402, 6.099, 22.504], [5.654, 4.685, 22.982], [5.65, 0.8, 24.47], [0.398, 7.342, 24.094], [0.406, 7.615, 18.746], [3.9, 7.343, 24.094], [5.361, 2.369, 20.485], [9.145, 8.487, 24.518], [5.738, 5.338, 20.709], [9.34, 3.659, 19.044], [2.21, 7.392, 20.472], [7.646, 6.222, 20.394], [0.4, 2.095, 24.087], [2.149, 6.043, 24.46], [3.904, 3.567, 22.695], [2.15, 0.796, 24.46], [0.397, 0.848, 22.504], [9.216, 4.854, 20.849], [7.185, 1.479, 20.394], [7.396, 7.342, 24.095], [0.578, 4.874, 18.863], [2.108, 3.522, 19.273], [2.149, 9.93, 22.988], [5.746, 9.197, 19.183], [3.855, 6.125, 20.382], [8.575, 9.114, 17.248], [9.159, 2.117, 20.441], [2.088, 2.172, 20.741], [2.749, 7.986, 17.245], [3.907, 0.848, 22.506], [2.149, 8.486, 24.516], [3.79, 1.042, 20.351], [5.602, 2.701, 16.918], [7.397, 0.848, 22.507], [0.402, 3.568, 22.693], [5.647, 8.49, 24.522], [2.153, 4.682, 22.982], [9.15, 6.045, 24.462], [5.652, 3.243, 24.508], [2.74, 1.05, 11.864], [8.447, 6.916, 14.15], [1.032, 5.842, 16.077], [1.474, 9.925, 15.301], [2.19, 10.13, 20.802], [5.137, 0.834, 16.96], [4.516, 7.188, 16.858], [5.296, 9.966, 14.118], [6.75, 0.185, 15.814], [0.48, 2.369, 18.723], [8.549, 5.803, 18.61], [8.343, 2.449, 14.618], [3.909, 10.21, 18.715], [7.287, 8.048, 19.604], [4.593, 3.16, 14.111], [4.153, 0.524, 15.312]]}, "structure_after_r2SCAN": {"cell_angstrom": [10.5, 10.5, 30.0], "elements": "O O Si O O O O O O Si Si O Si Si Si O O O Si O O O Si O O O Si Si O O Si O O O Si O Si O O Si O O O O O Si O Si O Si Si O O Si Si Si O O O O O Si O O O O Si Si O O O O Hf O O Hf Hf O O Hf O O O Hf O O O O O O O O O Hf O O O Hf Hf O O Hf O Hf O O Hf O Hf O Hf O O O Hf O Hf Hf O O O O O Hf Hf O Hf Hf Hf Hf O O O O O O Hf O O O O Hf O O O Sc Cs Cs O Sc Sc Sc O O O Cs O O Cs O", "tags": "0111101110000010111110111110000101101110001000100110001101101110110101012112212111112221121122221122211112222121211112222211211211111122112222221111111111111111", "positions_angstrom": [[4.499, 5.243, 8.302], [3.24, 6.014, 13.247], [6.947, 5.459, 11.92], [4.856, 7.828, 14.659], [1.899, 8.976, 12.037], [5.368, 9.921, 8.132], [5.772, 6.153, 12.804], [9.799, 0.228, 10.06], [1.395, 6.332, 11.446], [0.792, 3.009, 8.952], [7.914, 2.068, 6.678], [8.447, 5.785, 8.811], [2.76, 0.124, 5.938], [0.438, 2.083, 6.168], [7.668, 6.98, 9.63], [2.792, 8.955, 5.524], [10.633, 7.409, 13.441], [8.322, 8.422, 9.253], [8.54, 4.961, 16.915], [6.59, 8.212, 16.911], [10.14, 8.3, 11.024], [0.823, 3.657, 5.783], [3.195, 9.876, 11.515], [6.132, 0.98, 10.157], [7.828, 9.752, 11.396], [8.256, 1.822, 11.476], [1.962, 2.314, 11.473], [3.788, 9.513, 8.325], [1.086, 4.467, 8.234], [6.609, 2.054, 5.673], [2.963, 7.455, 6.355], [6.036, 6.948, 9.424], [4.731, 3.863, 6.048], [7.986, 4.833, 12.946], [5.099, 5.634, 9.762], [4.02, 1.155, 5.519], [2.687, 5.436, 11.833], [8.95, 5.779, 15.603], [4.437, 9.443, 12.377], [8.201, 5.135, 7.354], [9.337, 1.757, 5.925], [6.716, 5.608, 6.785], [2.379, 3.802, 12.097], [8.079, 3.522, 7.382], [2.84, 0.066, 7.557], [6.01, 0.874, 8.548], [7.839, 6.675, 11.226], [5.057, 2.26, 6.206], [9.622, 5.495, 6.584], [9.697, 1.69, 10.798], [7.046, 0.694, 11.492], [3.342, 8.028, 7.832], [1.396, 0.926, 5.478], [5.08, 5.308, 6.773], [0.8, 7.762, 12.018], [4.678, 6.388, 13.977], [7.493, 1.018, 7.869], [2.027, 2.585, 9.884], [3.772, 5.693, 10.672], [1.676, 6.366, 6.372], [6.156, 4.707, 10.665], [7.829, 8.852, 15.993], [9.908, 2.925, 9.77], [4.261, 6.503, 5.974], [3.392, 9.669, 9.908], [4.76, 5.42, 15.269], [0.707, 5.04, 6.721], [9.053, 9.31, 10.421], [0.707, 1.94, 7.75], [0.417, 1.907, 11.891], [5.08, 1.998, 7.818], [6.349, 0.799, 12.896], [9.875, 4.321, 22.689], [6.277, 9.883, 20.633], [7.856, 8.122, 14.539], [4.624, 1.734, 23.795], [8.124, 1.735, 23.797], [9.358, 3.532, 16.838], [6.373, 5.683, 24.17], [2.85, 8.447, 18.767], [1.201, 9.745, 18.506], [5.157, 7.264, 18.974], [4.4, 4.576, 18.465], [9.964, 8.453, 18.851], [1.12, 8.457, 22.413], [9.876, 2.878, 24.219], [4.623, 8.456, 22.41], [4.364, 1.959, 18.324], [9.882, 9.776, 20.421], [4.628, 5.735, 22.211], [8.023, 2.957, 19.062], [10.01, 7.061, 20.446], [8.118, 8.455, 22.412], [9.868, 9.569, 22.696], [8.122, 5.736, 22.211], [9.869, 0.435, 24.169], [2.891, 4.499, 20.583], [1.139, 5.929, 20.06], [6.371, 9.573, 22.7], [8.128, 3.206, 22.403], [2.873, 2.876, 24.213], [1.071, 0.608, 20.02], [7.432, 0.1, 18.448], [6.137, 3.321, 18.324], [6.952, 5.008, 17.32], [1.124, 5.737, 22.21], [6.376, 4.323, 22.688], [6.372, 0.438, 24.176], [1.12, 6.98, 23.8], [1.069, 7.282, 18.488], [4.622, 6.981, 23.799], [6.074, 2.02, 20.199], [9.868, 8.124, 24.224], [6.437, 4.971, 20.414], [10.057, 3.313, 18.744], [2.888, 7.021, 20.214], [8.339, 5.862, 20.106], [1.122, 1.733, 23.793], [2.872, 5.681, 24.166], [4.626, 3.205, 22.401], [2.872, 0.434, 24.166], [1.12, 0.486, 22.21], [9.93, 4.507, 20.544], [7.905, 1.123, 20.107], [8.118, 6.98, 23.8], [1.294, 4.526, 18.578], [2.823, 3.172, 18.965], [2.872, 9.568, 22.694], [6.442, 8.842, 18.907], [4.545, 5.764, 20.109], [9.164, 8.774, 16.934], [9.881, 1.773, 20.141], [2.805, 1.82, 20.428], [3.372, 7.64, 17.048], [4.63, 0.486, 22.212], [2.872, 8.124, 24.222], [4.508, 0.694, 20.084], [6.328, 2.394, 16.651], [8.119, 0.486, 22.213], [1.124, 3.206, 22.399], [6.369, 8.127, 24.228], [2.876, 4.32, 22.688], [9.872, 5.683, 24.168], [6.374, 2.88, 24.214], [2.861, 1.017, 11.838], [8.82, 6.573, 13.848], [1.454, 5.683, 15.863], [1.827, 9.608, 15.224], [2.895, 9.782, 20.522], [5.638, 0.58, 16.814], [5.098, 6.79, 16.706], [5.597, 9.703, 14.012], [7.162, -0.214, 15.597], [1.197, 2.02, 18.419], [9.258, 5.489, 18.307], [8.64, 2.125, 14.493], [4.607, 9.865, 18.463], [7.963, 7.684, 19.353], [4.728, 2.861, 13.993], [4.53, 0.238, 15.267]]}, "run_times": ["melt and quench of 2 cells with the learned potential PET-MAD, 64 runs (160 atoms): 2,066 to 4,854 s each on 4 vCPUs (AMD EPYC, Intel Xeon).", "r²SCAN relaxation, 127 runs (160 atoms): 124 to 1,353 s each on 16 vCPUs (AMD EPYC, Intel Xeon).", "HSE06 single point, 4 runs (160 atoms): 469 to 1,361 s each on 16 vCPUs (AMD EPYC, Intel Xeon)."]}